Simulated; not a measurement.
{"formula": "Rb2SrThS4", "space_group": "P2/m", "property": "doping limits", "method": {"name": "r²SCAN+rVV10 supercells of the charged native defects, at one k-point, corrected for their size, and set against HSE06's band edges", "program": "VASP 6.6.1, with our DFT code for the band edges and the permittivity, and pydefect 0.10.1 for the correction", "known_error": "Where two crystals' limits differed by 0.75 eV or more, the one with the lower value had reached the higher measured carrier density in 26 of 26 p-type pairs, mostly against three oxides, and 36 of 47 n-type ones, and in wide gaps the limits can be too hopeful by 0.7 eV or more."}, "notes": ["The limits are from vacancies of Rb, Sr, Th and S; interstitial Rb, Sr, Th and S; the antisites S on Rb, S on Sr, S on Th, Rb on S, Sr on S, Sr on Rb, Th on S, Th on Rb, Th on Sr, Rb on Sr, Rb on Th and Sr on Th. Net charges are in brackets, with any spin. With its electrons paired, each is taken at its usual charges, or, if it has none, at growing charges of both signs, up to one that is too great for it, and beyond 4 only as far as its ions' full charges lead. Unpaired electrons are tried where one of those states has a level for them. A listed state needn't be the defect's stable one anywhere in the gap, and at a high charge may include carriers that the host traps beside it. The supercell has 48 atoms, and its images lie 11.3 Å apart. There, at one mean-value k-point, away from Γ, VASP relaxed 158 defect structures with PBEsol, and then, with r²SCAN+rVV10, each defect's best at each charge that it held. A relaxation stops, often at its first step in the second functional, once it is predicted to gain under 4 meV more in the first or 8 meV in the second, and that gain is counted. One that runs out of steps may have up to 50 meV left. The size correction (after Kumagai and Oba) uses a static permittivity of 7.2 to 12.3 by axis.", "A limit is the Fermi level at which the first of these native defects costs nothing, and says nothing of whether a dopant dissolves or is shallow.", "The remaining notes are on the crystal's structure and ground state.", "The gap in r²SCAN+rVV10 is typically 20 to 30% too narrow, by our tests."], "structure": {"cell": {"a": 7.405, "b": 4.277, "c": 7.987, "beta": 107.87}, "sites": [["Rb", "1a", 0, 0, 0], ["Rb", "1e", 0.5, 0.5, 0], ["Sr", "1f", 0, 0.5, 0.5], ["Th", "1g", 0.5, 0, 0.5], ["S", "2m", 0.2556, 0, 0.701], ["S", "2n", 0.2831, 0.5, 0.3007]], "relaxed_in": "r²SCAN+rVV10", "starting_structure": "a calculated one from the Alexandria database"}, "values": {"host_band_gap_eV": 3.2, "p_type_limit_above_valence_band_eV": null, "n_type_limit_below_conduction_band_eV": -0.14, "growth_for_these_limits": "the best for each doping"}, "ground_state": {"method": "r²SCAN+rVV10", "program": "our DFT code", "energy_above_hull_meV_per_atom": 1, "magnetic_order": "none"}, "notes_on_the_results": {"notes": ["Aligned by the mean electrostatic potential, HSE06's valence-band top lies 0.37 eV below r²SCAN+rVV10's, and its conduction-band bottom 0.17 eV above r²SCAN+rVV10's, whose gap is 2.66 eV with the supercell's settings. These values leave out spin–orbit coupling, which hardly changes the ground state's gap. HSE06 can make a gap this wide too narrow, and both limits too hopeful. In our tests the limits were up to 0.7 eV too hopeful in main-group oxides and nitrides, and the gaps fell shortest in salts, while those of titanates and a tantalate were about right. The chemical potentials are bounded by the crystal's competing phases, calculated in our DFT code with r²SCAN+rVV10 at 0 K. Any lower form of its own formula is ignored. These energies put the crystal 1 meV per atom above its competing phases of other formulas, which is within the functional's error, so it is taken as level with them, which narrows the chemical potentials' range or fixes them.", "p-type limit: not settled, since a calculation gave no energy for Th on Rb (3+), which might pin first. The structures that did settle put it at 1.01 eV or more, counted from the valence-band top into the gap. With the Fermi level at that value, Th on Sr (2+) costs nothing. This is with chemical potentials, counted from the elements at 0 K, of −1.74 eV for Rb, −4.51 eV for Sr, −6.84 eV for Th and −0.47 eV for S, in equilibrium with solid SrS from the Materials Project, solid Rb₂ThS₃ from Alexandria, solid Rb₂S₃ from the Materials Project and solid Rb₂S₂ from the Materials Project. The limit depends on how stable solid Rb₂ThS₃ really is, for which only a predicted structure was used.", "In that growth, with the Fermi level at the valence-band top, the formation energies, in the order in which the donors would pin it, are −2.02 eV for Th on Sr (2+), −0.99 eV for Sr on Rb (+), −0.26 eV for the S vacancy (2+), 0.97 eV for S on Sr (4+), 0.81 eV for Rb on S (3+), 0.86 eV for S on Sr (3+, spin 1/2), 0.69 eV for interstitial Sr (2+), 1.18 eV for S on Rb (3+), 0.94 eV for S on Rb (2+, spin 1/2), 0.96 eV for S on Sr (2+), 3.39 eV for Th on S (6+), 2.34 eV for interstitial Th (4+), 0.63 eV for interstitial Rb (+), 3.37 eV for Th on S (5+, spin 1/2), 2.17 eV for S on Th (3+, spin 1/2), 0.76 eV for Th on Sr (+, spin 1/2), 3.21 eV for Sr on S (4+), 1.98 eV for S on Th (2+), 1.07 eV for S on Rb (+), 4.73 eV for Th on S (4+, spin 1), 2.36 eV for Rb on S (2+, spin 1/2), 3.55 eV for Sr on S (3+, spin 1/2), 3.91 eV for interstitial Th (3+, spin 1/2), 1.59 eV for the S vacancy (+, spin 1/2), 1.63 eV for S on Sr (+, spin 1/2), 6.71 eV for Th on S (3+, spin 1/2), 5.52 eV for Sr on S (2+), 2.95 eV for S on Th (+, spin 1/2), 5.14 eV for Rb on S (+), 10.57 eV for Th on S (2+, spin 2), 8.11 eV for Sr on S (+, spin 1/2) and 12.92 eV for Th on S (+, spin 3/2). Where a defect costs more at a greater charge, by these energies it never takes that charge with the Fermi level in the gap. For a lower form of Th on S (2+, spin 2) there is only a rough estimate from PBEsol, by which it would pin the Fermi level later. Th on Sr (2+) has 6 S at 2.80 to 2.86 Å, where Sr had 6 S at 2.98 Å.", "n-type limit: −0.14 eV, counted from the conduction-band bottom into the gap, and so inside the band. Only with the Fermi level there would Sr on Th (2−) cost nothing. In a gap this wide, the error in that edge leaves it open whether n-type doping is hindered. This is with chemical potentials, counted from the elements at 0 K, of 0.00 eV for Rb, −1.19 eV for Sr, −0.36 eV for Th and −3.79 eV for S, in equilibrium with elemental Rb, solid SrS from the Materials Project, solid Rb₂ThS₃ from Alexandria and solid ThS from the Materials Project.", "In that growth, with the Fermi level at the conduction-band bottom, the formation energies, in the order in which the acceptors would pin it, are 0.27 eV for Sr on Th (2−), 1.42 eV for Rb on Th (3−), 0.58 eV for Rb on Sr (−), 0.99 eV for the Rb vacancy (−), 4.13 eV for the Th vacancy (4−), 2.39 eV for the Sr vacancy (2−), 4.38 eV for S on Rb (3−), 3.04 eV for Rb on Th (2−, spin 1/2), 5.24 eV for the Th vacancy (3−, spin 1/2), 7.19 eV for S on Sr (4−), 7.73 eV for S on Th (4−), 8.35 eV for Th on S (4−), 4.31 eV for interstitial S (2−), 6.84 eV for Th on S (3−, spin 1/2), 4.63 eV for S on Rb (2−, spin 1/2), 7.12 eV for S on Sr (3−, spin 1/2), 2.59 eV for Sr on Th (−, spin 1/2), 8.60 eV for S on Th (3−, spin 1/2), 5.94 eV for Th on S (2−, spin 1), 6.21 eV for S on Sr (2−), 4.59 eV for the Sr vacancy (−, spin 1/2), 4.64 eV for interstitial S (−, spin 1/2), 9.41 eV for S on Th (2−), 5.08 eV for S on Rb (−), 5.66 eV for Th on S (−, spin 1/2), 7.88 eV for S on Sr (−, spin 1/2) and 11.07 eV for S on Th (−, spin 1/2). Where a defect costs more at a greater charge, by these energies it never takes that charge with the Fermi level in the gap. Sr on Th (2−) has 6 S at 2.98 to 3.07 Å, where Th had 6 S at 2.76 to 2.85 Å.", "S on Th (4+) is left out, since it doesn't hold that charge here, and takes electrons from the valence band or from distant atoms. The S vacancy (2−), the S vacancy (−), S on Th (6−), S on Th (5−), Rb on S (−), Sr on S (2−), Sr on S (4−), Sr on S (−) and Sr on S (3−) are left out, since each doesn't hold that charge here, and gives electrons to the conduction band or to distant atoms. Whether a defect holds a charge was tested only in PBEsol or r²SCAN, so a state that is left out might be held with the Fermi level between r²SCAN's band edge and HSE06's. The n-type limit lies beyond r²SCAN's own band edge, so such a state could pin the Fermi level sooner. A hole or an electron in a wide orbital that is made of a band's own states is taken to move with that band's edge from r²SCAN to HSE06. The formation energies above include that change, which is 0.35 eV for Th on S (4−)."]}, "run_times": {"this_property": ["Our DFT code, r²SCAN single point, 2 runs (8 atoms): 8 s (36 k-points) and 12 s (168 k-points) on 4 vCPUs.", "Our DFT code, r²SCAN single point with band energies, 3 runs (8 atoms): from 12 s (36 k-points, bands at 30 k-points) to 15 s (36 k-points, bands at 108 k-points) on 4 vCPUs, summing to 40 s.", "Our DFT code, HSE06 single point with band energies (8 atoms, 48 k-points, bands at 4 k-points): 67 s on 16 vCPUs (Intel Xeon).", "Our DFT code, r²SCAN DFPT Γ-point phonons, permittivity and Born charges with their ground state (8 atoms, 60 k-points, further k-points of its own for the field's response): 36 s on 16 vCPUs (Intel Xeon).", "pydefect, finite-size charge corrections, 226 runs: 1 to 4 s each on 4 vCPUs, summing to 8.7 min.", "Its runs, timed or not, include those on the perfect crystal, and any on an element, but not those behind its hull of competing phases."]}}